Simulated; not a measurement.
{"formula": "Ag6HfF12", "space_group": "R-3", "property": "plasma frequency and Fermi velocity", "method": {"name": "r²SCAN", "program": "The DFT code and BoltzTraP2 26.3.1", "known_error": "In our tests on 28 metals, its plasma frequencies missed the measured ones by 13% in the median and were mostly too high, most of all in the magnets Fe and FeSn, at 1.7 and 2.6 times the measured."}, "notes": ["BoltzTraP2 interpolated the bands from 376 irreducible k-points. The sums over the Fermi surface are at 300 K, without spin–orbit coupling. The plasma frequency is Drude's, unscreened. All electrons are taken to have one mean free path λ, which isn't calculated. Correlations that make electrons heavier are left out.", "These are the figures of the magnetic order that is given, and can change much with that order.", "The remaining notes are on the crystal's structure and ground state.", "Without a U, r²SCAN can turn an insulating oxide or halide with moments into a metal.", "r²SCAN can give a metal moments that are too large, or that the real one lacks, and can choose the wrong order."], "values": {"plasma_frequency_eV": 0.52, "rms_fermi_velocity_1e5_m_per_s": 0.55, "resistivity_times_mean_free_path_1e-16_ohm_m2": 108, "lowest_plasma_frequency_eV": 0.37, "highest_plasma_frequency_eV": 0.58, "resistivity_times_mean_free_path_along_best_axis_1e-16_ohm_m2": 89.0, "resistivity_times_mean_free_path_along_worst_axis_1e-16_ohm_m2": 189, "spin_polarisation_of_current_percent": -100}, "structure": {"cell": {"a": 10.19, "c": 9.684}, "sites": [["Ag", "18f", 0.0374, 0.2461, 0.6449], ["Hf", "3a", 0, 0, 0], ["F", "18f", 0.0172, 0.2312, 0.3974], ["F", "18f", 0.049, 0.1815, 0.8838]], "relaxed_in": "r²SCAN", "starting_structure": "a calculated one from the Alexandria database"}, "ground_state": {"method": "r²SCAN", "program": "dft", "energy_above_hull_meV_per_atom": 28, "magnetic_order": "ferromagnetic"}, "notes_on_the_results": {"notes": ["The plasma frequency is 0.58 eV in the ab plane and 0.37 along c, with a root mean square of 0.52.", "The resistivity times λ is 89.0 × 10⁻¹⁶ Ω m² in the ab plane and 189 along c, with a harmonic mean of 108.", "The mean plasma frequency is 0.00 eV for the majority spin and 0.52 eV for the minority spin, which add in squares. In these sums the two spins have 0.00 and 0.52 states per eV and atom. With one relaxation time, the current's spin polarisation is 100%, in favour of the minority spin.", "The remaining notes are on the crystal's structure and ground state.", "The ground state's Fermi level lies about 0.3 eV below a gap of about 1.7 eV, with 2 holes between them for every 19 atoms."]}, "run_times": {"this_property": ["r²SCAN single point with band energies, 5 runs (19 atoms, 324 k-points, spin-polarised): from 25 s (bands at 50 k-points) to 81 s (bands at 376 k-points) on 16 vCPUs (AMD EPYC), summing to 5.1 min.", "BoltzTraP2, band interpolation and Boltzmann transport, 3 runs (19 atoms, 9 bands): from 5 s (50 irreducible k-points) to 6 s (376 irreducible k-points) on 4 vCPUs (AMD EPYC), summing to 16 s.", "Together these used 82 vCPU-minutes."]}}